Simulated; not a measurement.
{"formula": "BaSrAu2In2", "space_group": "P-3m1", "property": "electric field gradients and quadrupole couplings", "method": {"name": "r²SCAN", "program": "dft", "known_error": "These runs use's own PAW data, which differ from the ground state's."}, "notes": ["The gradients are for atoms at rest. Vzz is the tensor's principal value of largest size. A coupling is the size of eQVzz/h, for the isotope's tabulated quadrupole moment Q (Stone, IAEA, INDC(NDS)-0833, 2021).", "Spin–orbit coupling is left out, which can move the gradients at and beside Au and In. In our tests it moved some heavy elements' by next to nothing, and Bi's in Bi₂Se₃ by over half."], "caution": "Some of these results are doubtful; see the notes after them.", "structure": {"cell": {"a": 4.886, "c": 8.472}, "sites": [["Ba", "1a", 0, 0, 0], ["Sr", "1b", 0, 0, 0.5], ["Au", "2d", "1/3", "2/3", 0.2771], ["In", "2d", "1/3", "2/3", 0.7261]], "relaxed_in": "r²SCAN", "starting_structure": "a calculated one from the Alexandria database"}, "values": {"sites": {"Ba": {"Vzz_1e21_V_per_m2": -5.36, "asymmetry": 0.0, "isotope": "137Ba", "quadrupole_coupling_size_MHz": 30.6, "highest_NQR_line_MHz": 15.3}, "Sr": {"Vzz_1e21_V_per_m2": null}, "Au": {"Vzz_1e21_V_per_m2": 29.2, "asymmetry": 0.0, "Vzz_axis": "along c", "isotope": "197Au", "quadrupole_coupling_size_MHz": 386, "highest_NQR_line_MHz": 193}, "In": {"Vzz_1e21_V_per_m2": 22.4, "asymmetry": 0.0, "isotope": "115In", "quadrupole_coupling_size_MHz": 419, "highest_NQR_line_MHz": 69.8}}}, "ground_state": {"method": "r²SCAN", "program": "dft", "energy_above_hull_meV_per_atom": 56, "magnetic_order": "none"}, "notes_on_the_results": {"notes": ["In 10²¹ V/m², Vzz comes out as −0.4 (asymmetry 0.00) at Sr. That isn't given as a value, since it changes much with the k-points.", "By Löwdin's projections in the DFT code, Au's d orbitals hold 9.65 electrons, and dxy + dx²−y² − (dxz + dyz)/2 − dz² is −0.04, with z along the axis of Vzz. These counts move charge from anions to cations, so they compare only between sites with like neighbours, and to about 0.03 electron. A positive imbalance makes Vzz more positive, but uneven p orbitals, which aren't counted, often outweigh it.", "The gradient at Au is less sure than the known error says. Those of linear gold(I) were 11 to 38% too small, and those of square-planar gold(III) up to 1.9 mm/s off, most of all where the measured one is near zero.", "At Ba and In, a coarser mesh of k-points may change the gradient by up to a quarter, or by 0.04 × 10²¹ V/m² where it is small."]}, "run_times": {"this_property": ["r²SCAN single point with electric field gradients (6 atoms, 2,890 k-points): 1.9 min on 4 vCPUs (Intel Xeon).", "r²SCAN single point with electric field gradients on a coarser k-mesh as a check (6 atoms, 1,352 k-points): 44 s on 4 vCPUs (Intel Xeon).", "r²SCAN single point (6 atoms, 600 k-points): 16 s on 4 vCPUs (AMD EPYC).", "Together these used 11 vCPU-minutes."]}}